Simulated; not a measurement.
{"material": "amorphous Al₀.₈Ge₀.₂O₁.₆ on Ge", "family": "amorphous insulators on silicon, germanium and other cubic channels", "design": {"channel": "Ge", "host": "Al", "guest": "Ge", "share": 0.2, "nitrogen": 0}, "what": "one periodic stack of amorphous Al₀.₈Ge₀.₂O₁.₆ and Ge(001), with two interfaces", "formula": "Al44Ge99O104", "method": "A stack is periodic, with two abrupt interfaces on Ge(001), and has no native oxide, interlayer, hydrogen or fixed charge. The insulator has just enough extra anions to take the electrons of the faces' cut bonds. The insulator was melted and quenched between the faces by the learned potential PET-MAD, with every mass set to 25 u, under restraints that keep the channel whole, its back bonds free of anions, the anions apart and the film unpolarised. Then r²SCAN relaxed it for up to about eight steps at one k-point, with the channel's inner planes held, and lined up the two sides by the potentials at their atoms. The insulator's edges are medians over 6 cells of the glass alone, which PET-MAD quenched and r²SCAN relaxed. They are from PBE0 with 1/ε∞ of exact exchange, in one snapshot of PET-MAD's zero-point and 300 K vibrations. The channel's edges are HSE06's at r²SCAN's lattice, with the valence edge raised as spin–orbit coupling raises r²SCAN's. The code is our DFT code, but for the channel's lattice and spin–orbit shift and the glass's ε∞, which are VASP's.", "check_against_measurements": {"summary": "This method failed its check, against internal photoemission from one group on 12 channels and photoemission from seven groups on silicon. Between channels, a change in the insulator's conduction edge over the channel's valence edge was 0.68 eV off (root mean square), where 0.5 was allowed and predicting no change gives 0.70. A change of insulator was 0.69 eV off for electrons, against 0.64, and 0.87 for holes, against 0.92. Without silica, both were about twice as far off as predicting no change. Against internal photoemission, the conduction edges of insulators other than silica lay 0.5 eV too low on silicon, on average, and 0.5 eV too high on germanium. Barriers for holes were 0.7 eV too high on average, and Al₂O₃'s and HfO₂'s on silicon 0.9 to 2.3 eV too high. Nine of the alloy channels weren't compared, SiGe among them. The channel's gap, which the barrier for electrons subtracts, is unchecked, as are the density, the permittivity and the bonds.", "properties": {}}, "caveats": ["The potential feels no long-range field, and it sets where the ions near the interface end up, and so the interface's dipole. Melting eight pairs again in r²SCAN moved their mean barriers by up to 0.7 eV, and the standard errors leave that out.", "A stack has a gap if r²SCAN gives it over 0.3 eV at its one k-point. The others are averaged in, and the mean is unsound if they are the majority.", "By our own rule, a cell is partly crystallised if its cations' strongest Bragg peak is over half a perfect crystal's. Glassy ones have 0.15 to 0.4 of it, and some lie between.", "The hybrid's gaps of these glasses can miss those of real films by about 2 eV either way. Silica's is 9.9 eV against a measured 8.9 (Afanas'ev and Stesmans, 2000)."], "against_photoemission": "This very pair wasn't compared. In the check's Al₂O₃ on Ge, the insulator's conduction edge over the channel's valence edge is 0.58 eV above one group's measured value, and the barrier for holes is 0.48 eV above what follows from that group's gap of the insulator. This design may miss by another amount.", "this_stack": {"electron_barrier_ev": 2.387, "hole_barrier_ev": 3.791, "r2scan_gap_at_one_k_point_ev": 0.688}, "mean_of_all_stacks": {"electron_barrier_ev": null, "hole_barrier_ev": null, "percent_with_a_gap": 40.0}, "partly_crystallised": false, "strongest_bragg_peak_of_the_cations": 0.177, "mean_atom_of_the_channel_faces": {"bonds_to_insulator_anions": 2.0, "bonds_to_insulator_cations": 0.0, "bonds_along_the_face": 0.0, "share_with_under_four_bonds": 0.0}, "largest_force_left_ev_angstrom": 0.041, "quench_ps": 14.7, "structure_from_learned_potential": {"lattice_angstrom": [[11.361, 0.0, 0.0], [0.0, 11.361, 0.0], [0.0, 0.0, 31.675]], "sites_fractional": [["Ge", 0.0457, 0.0335, 0.454], ["Ge", 0.2746, 0.2287, 0.4515], ["Ge", 0.0314, 0.5143, 0.4508], ["Ge", 0.2289, 0.7316, 0.4518], ["Ge", 0.5253, 0.0229, 0.4519], ["Ge", 0.7467, 0.219, 0.45], ["Ge", 0.4906, 0.4944, 0.4476], ["Ge", 0.7706, 0.783, 0.4598], ["Ge", 0.1457, 0.3737, 0.4075], ["Ge", 0.3921, 0.1187, 0.4011], ["Ge", 0.1273, 0.8773, 0.407], ["Ge", 0.3787, 0.6345, 0.4048], ["Ge", 0.6303, 0.3688, 0.4071], ["Ge", 0.8895, 0.1184, 0.4053], ["Ge", 0.6302, 0.8738, 0.4086], ["Ge", 0.8827, 0.6349, 0.4109], ["Ge", 0.0069, 0.255, 0.3615], ["Ge", 0.2522, 0.9986, 0.3601], ["Ge", 0.0008, 0.7543, 0.361], ["Ge", 0.2558, 0.5044, 0.36], ["Ge", 0.5062, 0.254, 0.3584], ["Ge", 0.7544, 0.9989, 0.361], ["Ge", 0.5041, 0.7563, 0.3605], ["Ge", 0.7533, 0.5052, 0.3636], ["Ge", 0.125, 0.125, 0.3138], ["Ge", 0.375, 0.375, 0.3138], ["Ge", 0.125, 0.625, 0.3138], ["Ge", 0.375, 0.875, 0.3138], ["Ge", 0.625, 0.125, 0.3138], ["Ge", 0.875, 0.375, 0.3138], ["Ge", 0.625, 0.625, 0.3138], ["Ge", 0.875, 0.875, 0.3138], ["Ge", 0.0, 0.0, 0.269], ["Ge", 0.25, 0.25, 0.269], ["Ge", 0.0, 0.5, 0.269], ["Ge", 0.25, 0.75, 0.269], ["Ge", 0.5, 0.0, 0.269], ["Ge", 0.75, 0.25, 0.269], ["Ge", 0.5, 0.5, 0.269], ["Ge", 0.75, 0.75, 0.269], ["Ge", 0.125, 0.375, 0.2242], ["Ge", 0.375, 0.125, 0.2242], ["Ge", 0.125, 0.875, 0.2242], ["Ge", 0.375, 0.625, 0.2242], ["Ge", 0.625, 0.375, 0.2242], ["Ge", 0.875, 0.125, 0.2242], ["Ge", 0.625, 0.875, 0.2242], ["Ge", 0.875, 0.625, 0.2242], ["Ge", 0.0, 0.25, 0.1793], ["Ge", 0.25, 0.0, 0.1793], ["Ge", 0.0, 0.75, 0.1793], ["Ge", 0.25, 0.5, 0.1793], ["Ge", 0.5, 0.25, 0.1793], ["Ge", 0.75, 0.0, 0.1793], ["Ge", 0.5, 0.75, 0.1793], ["Ge", 0.75, 0.5, 0.1793], ["Ge", 0.125, 0.125, 0.1345], ["Ge", 0.375, 0.375, 0.1345], ["Ge", 0.125, 0.625, 0.1345], ["Ge", 0.375, 0.875, 0.1345], ["Ge", 0.625, 0.125, 0.1345], ["Ge", 0.875, 0.375, 0.1345], ["Ge", 0.625, 0.625, 0.1345], ["Ge", 0.875, 0.875, 0.1345], ["Ge", 0.0034, 0.9999, 0.0924], ["Ge", 0.2519, 0.2464, 0.0889], ["Ge", 0.9989, 0.5026, 0.0885], ["Ge", 0.2476, 0.7521, 0.0882], ["Ge", 0.4966, 0.0013, 0.0885], ["Ge", 0.7521, 0.2521, 0.0905], ["Ge", 0.4948, 0.5018, 0.0919], ["Ge", 0.7428, 0.7607, 0.0905], ["Ge", 0.1287, 0.375, 0.0461], ["Ge", 0.3743, 0.1194, 0.041], ["Ge", 0.12, 0.8797, 0.0449], ["Ge", 0.3711, 0.6207, 0.0459], ["Ge", 0.6212, 0.3777, 0.0499], ["Ge", 0.8937, 0.1371, 0.0505], ["Ge", 0.6215, 0.8854, 0.0424], ["Ge", 0.8753, 0.6432, 0.0485], ["Ge", 0.0257, 0.2395, 0.9998], ["Ge", 0.2236, 0.0142, 0.9968], ["Ge", 0.9662, 0.7894, 0.0009], ["Ge", 0.27, 0.4736, 0.0014], ["Ge", 0.4922, 0.2669, 0.0025], ["Ge", 0.7753, 0.0111, 0.0087], ["Ge", 0.5037, 0.7357, 0.0022], ["Ge", 0.7282, 0.5302, 0.013], ["O", 0.0015, 0.7018, 0.6331], ["O", 0.891, 0.4621, 0.6434], ["O", 0.3613, 0.851, 0.5843], ["O", 0.7655, 0.3983, 0.5538], ["Al", 0.8338, 0.3655, 0.6063], ["Al", 0.6314, 0.1106, 0.9315], ["Ge", 0.5301, 0.8727, 0.898], ["O", 0.533, 0.8599, 0.6914], ["Al", 0.0785, 0.1434, 0.8284], ["O", 0.3515, 0.2344, 0.5042], ["O", 0.5876, 0.5781, 0.5695], ["Ge", 0.4658, 0.242, 0.8203], ["O", 0.9673, 0.7406, 0.8579], ["O", 0.8066, 0.4467, 0.9781], ["O", 0.0281, 0.6316, 0.5481], ["Al", 0.6728, 0.8931, 0.6684], ["O", 0.5579, 0.3821, 0.6991], ["O", 0.5834, 0.1272, 0.5681], ["Al", 0.862, 0.1835, 0.9242], ["O", 0.4854, 0.3565, 0.5558], ["O", 0.9637, 0.0733, 0.9215], ["O", 0.7917, 0.2335, 0.6348], ["Ge", 0.6144, 0.4256, 0.5705], ["Al", 0.9976, 0.8749, 0.8254], ["O", 0.1462, 0.987, 0.6055], ["Al", 0.451, 0.8166, 0.6394], ["O", 0.5307, 0.2096, 0.6544], ["Al", 0.8931, 0.348, 0.5239], ["O", 0.0367, 0.5651, 0.7021], ["O", 0.4164, 0.9834, 0.6414], ["Al", 0.3523, 0.3798, 0.5273], ["O", 0.9143, 0.1089, 0.7458], ["O", 0.2013, 0.5008, 0.9547], ["O", 0.1444, 0.4198, 0.8664], ["O", 0.3939, 0.3824, 0.9915], ["Ge", 0.3487, 0.7584, 0.54], ["O", 0.6663, 0.3978, 0.621], ["O", 0.6989, 0.7175, 0.7522], ["O", 0.6199, 0.8923, 0.851], ["O", 0.1959, 0.6942, 0.9041], ["Ge", 0.9398, 0.7076, 0.5822], ["O", 0.624, 0.1367, 0.4699], ["Al", 0.8304, 0.8013, 0.7387], ["O", 0.0321, 0.2723, 0.8027], ["Al", 0.119, 0.3484, 0.5932], ["O", 0.8326, 0.2349, 0.4953], ["O", 0.139, 0.6147, 0.4723], ["O", 0.3696, 0.112, 0.5809], ["O", 0.0273, 1.0, 0.5068], ["O", 0.105, 0.8596, 0.7818], ["O", 0.4524, 0.0094, 0.5001], ["O", 0.1275, 0.5024, 0.7839], ["Al", 0.9482, 0.9964, 0.702], ["O", 0.7622, 0.6609, 0.8318], ["O", 0.7024, 0.0621, 0.7876], ["Al", 0.8804, 0.6063, 0.8648], ["O", 0.7762, 0.5627, 0.9066], ["O", 0.6003, 0.7289, 0.9003], ["O", 0.3615, 0.7085, 0.6579], ["Al", 0.7185, 0.2748, 0.8596], ["O", 0.9181, 0.6751, 0.7582], ["O", 0.1347, 0.1357, 0.9795], ["O", 0.296, 0.6242, 0.5567], ["O", 0.9741, 0.4444, 0.4948], ["O", 0.9553, 0.2924, 0.9546], ["O", 0.4741, 0.6218, 0.7301], ["Al", 0.999, 0.9797, 0.6017], ["Al", 0.5781, 0.9871, 0.8093], ["O", 0.5217, 0.8917, 0.7708], ["O", 0.8211, 0.9162, 0.482], ["Al", 0.6951, 0.0915, 0.7323], ["O", 0.5588, 0.3065, 0.8618], ["O", 0.8647, 0.8827, 0.7898], ["O", 0.0964, 0.0535, 0.7115], ["O", 0.5347, 0.0935, 0.7258], ["Al", 0.5974, 0.5344, 0.7141], ["Al", 0.0599, 0.7744, 0.9003], ["O", 0.1179, 0.5003, 0.6124], ["O", 0.5368, 0.4839, 0.9228], ["O", 0.7144, 0.2403, 0.7171], ["Al", 0.2431, 0.2963, 0.8703], ["O", 0.9391, 0.858, 0.5699], ["Ge", 0.6027, 0.6516, 0.5211], ["Al", 0.5445, 0.7337, 0.7629], ["Al", 0.4564, 0.9548, 0.725], ["Ge", 0.5148, 0.0925, 0.6163], ["O", 0.8777, 0.0593, 0.5713], ["O", 0.272, 0.473, 0.6979], ["O", 0.9167, 0.019, 0.6476], ["O", 0.483, 0.0931, 0.8279], ["O", 0.7516, 0.118, 0.9673], ["O", 0.8252, 0.3254, 0.8963], ["Al", 0.6354, 0.5935, 0.9257], ["O", 0.5437, 0.2341, 0.9487], ["O", 0.6507, 0.5793, 0.6667], ["O", 0.8544, 0.8916, 0.9877], ["Al", 0.6333, 0.7302, 0.8437], ["Al", 0.855, 0.0364, 0.7916], ["O", 0.1616, 0.1042, 0.7834], ["O", 0.7055, 0.487, 0.7547], ["O", 0.324, 0.2896, 0.8229], ["Al", 0.0605, 0.1957, 0.7479], ["Ge", 0.706, 0.6844, 0.6343], ["O", 0.206, 0.6794, 0.7306], ["O", 0.6002, 0.7949, 0.6203], ["O", 0.7552, 0.2877, 0.808], ["Al", 0.2968, 0.8083, 0.9229], ["O", 0.5216, 0.6839, 0.8134], ["O", 0.3339, 0.2318, 0.7097], ["Al", 0.1061, 0.0374, 0.9094], ["O", 0.1111, 0.3218, 0.7202], ["Al", 0.1602, 0.5588, 0.5598], ["O", 0.3096, 0.9425, 0.7335], ["Al", 0.6871, 0.334, 0.7632], ["Ge", 0.0101, 0.5538, 0.6487], ["Al", 0.7975, 0.0885, 0.6178], ["O", 0.5291, 0.2909, 0.7708], ["O", 0.0151, 0.7556, 0.9517], ["O", 0.096, 0.9097, 0.8761], ["O", 0.2094, 0.4047, 0.5501], ["O", 0.7341, 0.7247, 0.511], ["Al", 0.1443, 0.4849, 0.7317], ["O", 0.9725, 0.846, 0.7135], ["Ge", 0.1736, 0.9733, 0.7521], ["Al", 0.8936, 0.9601, 0.5273], ["O", 0.9872, 0.54, 0.9063], ["Al", 0.0567, 0.7187, 0.7348], ["O", 0.4874, 0.7492, 0.5158], ["O", 0.7971, 0.6527, 0.5907], ["O", 0.2614, 0.812, 0.4987], ["Al", 0.3283, 0.6279, 0.7019], ["O", 0.7622, 0.9631, 0.712], ["O", 0.6641, 0.0239, 0.6366], ["O", 0.6291, 0.6371, 0.9821], ["Al", 0.4837, 0.3493, 0.9114], ["O", 0.5663, 0.9743, 0.9361], ["O", 0.409, 0.7787, 0.9612], ["O", 0.3406, 0.3094, 0.91], ["O", 0.6059, 0.5423, 0.4822], ["Al", 0.2945, 0.9881, 0.6008], ["O", 0.1575, 0.1591, 0.8756], ["O", 0.7231, 0.14, 0.8889], ["O", 0.3737, 0.4602, 0.4816], ["Al", 0.663, 0.2961, 0.6628], ["Al", 0.0444, 0.4256, 0.8184], ["O", 0.7795, 0.7804, 0.67], ["O", 0.3858, 0.8659, 0.8837], ["Al", 0.8042, 0.5933, 0.7826], ["O", 0.2178, 0.9468, 0.9441], ["O", 0.1862, 0.2781, 0.6339], ["Al", 0.8733, 0.4453, 0.9284], ["Ge", 0.4808, 0.2449, 0.7135], ["O", 0.9689, 0.3253, 0.5746], ["O", 0.9638, 0.0409, 0.8304], ["Al", 0.4541, 0.1328, 0.5335], ["Al", 0.1433, 0.5352, 0.9063], ["O", 0.1536, 0.1415, 0.4648], ["Al", 0.2325, 0.321, 0.683], ["O", 0.9072, 0.5032, 0.8224]]}, "structure_after_r2scan": {"lattice_angstrom": [[11.361, 0.0, 0.0], [0.0, 11.361, 0.0], [0.0, 0.0, 31.675]], "sites_fractional": [["Ge", 0.0345, 0.0256, 0.4481], ["Ge", 0.2579, 0.2245, 0.446], ["Ge", 0.0254, 0.5154, 0.447], ["Ge", 0.2267, 0.7288, 0.4468], ["Ge", 0.5216, 0.0272, 0.4498], ["Ge", 0.7442, 0.2202, 0.4443], ["Ge", 0.487, 0.491, 0.4423], ["Ge", 0.7641, 0.7798, 0.4564], ["Ge", 0.1395, 0.3747, 0.4054], ["Ge", 0.3863, 0.1171, 0.3995], ["Ge", 0.126, 0.8747, 0.4038], ["Ge", 0.3766, 0.6326, 0.4021], ["Ge", 0.6281, 0.3683, 0.4038], ["Ge", 0.8825, 0.1142, 0.4015], ["Ge", 0.6233, 0.8732, 0.4082], ["Ge", 0.8791, 0.6362, 0.4089], ["Ge", 0.0041, 0.2525, 0.3598], ["Ge", 0.2509, 0.997, 0.3579], ["Ge", 0.9991, 0.7524, 0.3589], ["Ge", 0.2533, 0.5023, 0.3583], ["Ge", 0.5033, 0.2511, 0.3569], ["Ge", 0.749, 0.9944, 0.3591], ["Ge", 0.5021, 0.7553, 0.3588], ["Ge", 0.7515, 0.5054, 0.3615], ["Ge", 0.125, 0.125, 0.3138], ["Ge", 0.375, 0.375, 0.3138], ["Ge", 0.125, 0.625, 0.3138], ["Ge", 0.375, 0.875, 0.3138], ["Ge", 0.625, 0.125, 0.3138], ["Ge", 0.875, 0.375, 0.3138], ["Ge", 0.625, 0.625, 0.3138], ["Ge", 0.875, 0.875, 0.3138], ["Ge", 0.0, 0.0, 0.269], ["Ge", 0.25, 0.25, 0.269], ["Ge", 0.0, 0.5, 0.269], ["Ge", 0.25, 0.75, 0.269], ["Ge", 0.5, 0.0, 0.269], ["Ge", 0.75, 0.25, 0.269], ["Ge", 0.5, 0.5, 0.269], ["Ge", 0.75, 0.75, 0.269], ["Ge", 0.125, 0.375, 0.2242], ["Ge", 0.375, 0.125, 0.2242], ["Ge", 0.125, 0.875, 0.2242], ["Ge", 0.375, 0.625, 0.2242], ["Ge", 0.625, 0.375, 0.2242], ["Ge", 0.875, 0.125, 0.2242], ["Ge", 0.625, 0.875, 0.2242], ["Ge", 0.875, 0.625, 0.2242], ["Ge", 0.0, 0.25, 0.1793], ["Ge", 0.25, 0.0, 0.1793], ["Ge", 0.0, 0.75, 0.1793], ["Ge", 0.25, 0.5, 0.1793], ["Ge", 0.5, 0.25, 0.1793], ["Ge", 0.75, 0.0, 0.1793], ["Ge", 0.5, 0.75, 0.1793], ["Ge", 0.75, 0.5, 0.1793], ["Ge", 0.125, 0.125, 0.1345], ["Ge", 0.375, 0.375, 0.1345], ["Ge", 0.125, 0.625, 0.1345], ["Ge", 0.375, 0.875, 0.1345], ["Ge", 0.625, 0.125, 0.1345], ["Ge", 0.875, 0.375, 0.1345], ["Ge", 0.625, 0.625, 0.1345], ["Ge", 0.875, 0.875, 0.1345], ["Ge", 0.0035, 0.9993, 0.0914], ["Ge", 0.2502, 0.2455, 0.088], ["Ge", 0.9989, 0.5016, 0.0881], ["Ge", 0.2484, 0.7496, 0.0876], ["Ge", 0.4958, 0.9994, 0.0878], ["Ge", 0.7523, 0.2513, 0.0901], ["Ge", 0.4954, 0.4991, 0.0909], ["Ge", 0.7435, 0.759, 0.0896], ["Ge", 0.1242, 0.3706, 0.0437], ["Ge", 0.3698, 0.1149, 0.0393], ["Ge", 0.1159, 0.8732, 0.0431], ["Ge", 0.3682, 0.6144, 0.0437], ["Ge", 0.6195, 0.3727, 0.0475], ["Ge", 0.8888, 0.1319, 0.0482], ["Ge", 0.6173, 0.8798, 0.0404], ["Ge", 0.8728, 0.6384, 0.0463], ["Ge", 0.0205, 0.2325, 0.9971], ["Ge", 0.216, 0.0088, 0.9944], ["Ge", 0.9616, 0.7844, 0.998], ["Ge", 0.2675, 0.4659, 0.9983], ["Ge", 0.4869, 0.262, 0.0007], ["Ge", 0.7717, 0.0025, 0.0066], ["Ge", 0.4999, 0.7283, 0.9993], ["Ge", 0.7252, 0.525, 0.0104], ["O", 0.9911, 0.695, 0.6292], ["O", 0.8776, 0.46, 0.6354], ["O", 0.3577, 0.8453, 0.5785], ["O", 0.7584, 0.3844, 0.5476], ["Al", 0.8257, 0.3552, 0.6008], ["Al", 0.626, 0.0992, 0.9292], ["Ge", 0.5224, 0.8591, 0.8953], ["O", 0.5247, 0.8555, 0.6862], ["Al", 0.0703, 0.1328, 0.8247], ["O", 0.3315, 0.2322, 0.4978], ["O", 0.5751, 0.5564, 0.5618], ["Ge", 0.4578, 0.2307, 0.8168], ["O", 0.9605, 0.7315, 0.8539], ["O", 0.8, 0.4444, 0.9736], ["O", 0.0229, 0.6332, 0.5439], ["Al", 0.6652, 0.8845, 0.6638], ["O", 0.5492, 0.3736, 0.6946], ["O", 0.5868, 0.1309, 0.5656], ["Al", 0.8551, 0.1738, 0.9216], ["O", 0.4813, 0.3312, 0.543], ["O", 0.9581, 0.0653, 0.9169], ["O", 0.7862, 0.2265, 0.6313], ["Ge", 0.6067, 0.4053, 0.563], ["Al", 0.9896, 0.8645, 0.8212], ["O", 0.1444, 0.9841, 0.5975], ["Al", 0.4436, 0.81, 0.635], ["O", 0.527, 0.1979, 0.6514], ["Al", 0.8906, 0.3429, 0.5187], ["O", 0.0237, 0.5484, 0.6972], ["O", 0.4123, 0.976, 0.6348], ["Al", 0.3391, 0.3762, 0.5199], ["O", 0.9063, 0.1004, 0.7418], ["O", 0.1967, 0.4902, 0.9513], ["O", 0.1392, 0.4105, 0.8625], ["O", 0.3906, 0.3756, 0.9857], ["Ge", 0.3477, 0.7526, 0.5344], ["O", 0.6526, 0.3822, 0.6142], ["O", 0.6909, 0.7059, 0.7471], ["O", 0.6098, 0.8781, 0.8472], ["O", 0.1892, 0.6852, 0.9009], ["Ge", 0.9305, 0.7039, 0.5784], ["O", 0.6165, 0.1475, 0.4642], ["Al", 0.8223, 0.7891, 0.7327], ["O", 0.0259, 0.2626, 0.7988], ["Al", 0.1121, 0.3448, 0.5885], ["O", 0.8368, 0.2308, 0.4881], ["O", 0.1345, 0.615, 0.4673], ["O", 0.371, 0.1119, 0.5765], ["O", 0.0214, 0.9851, 0.5005], ["O", 0.0975, 0.8464, 0.7761], ["O", 0.453, 0.0213, 0.4986], ["O", 0.1215, 0.4917, 0.7793], ["Al", 0.939, 0.9887, 0.6976], ["O", 0.7554, 0.651, 0.8272], ["O", 0.6939, 0.0471, 0.7831], ["Al", 0.8739, 0.5963, 0.8604], ["O", 0.7707, 0.5534, 0.9018], ["O", 0.5912, 0.7147, 0.8965], ["O", 0.3527, 0.7021, 0.6531], ["Al", 0.7106, 0.2627, 0.8568], ["O", 0.911, 0.6648, 0.753], ["O", 0.1278, 0.1285, 0.9756], ["O", 0.2899, 0.62, 0.5507], ["O", 0.9673, 0.4462, 0.491], ["O", 0.9483, 0.2844, 0.9517], ["O", 0.4675, 0.6133, 0.7246], ["Al", 0.9963, 0.9772, 0.5969], ["Al", 0.5697, 0.9736, 0.8056], ["O", 0.5124, 0.8785, 0.7667], ["O", 0.8051, 0.9151, 0.4796], ["Al", 0.6856, 0.0822, 0.7284], ["O", 0.5504, 0.2917, 0.8587], ["O", 0.8591, 0.8717, 0.7842], ["O", 0.0881, 0.0449, 0.7069], ["O", 0.5258, 0.0831, 0.7221], ["Al", 0.5913, 0.5239, 0.7103], ["Al", 0.053, 0.7654, 0.8967], ["O", 0.1082, 0.4962, 0.6074], ["O", 0.537, 0.4688, 0.9189], ["O", 0.705, 0.2313, 0.7136], ["Al", 0.2363, 0.2857, 0.8665], ["O", 0.9314, 0.8548, 0.5664], ["Ge", 0.6017, 0.6401, 0.5163], ["Al", 0.5375, 0.7211, 0.7591], ["Al", 0.4481, 0.9449, 0.7216], ["Ge", 0.5129, 0.0853, 0.6116], ["O", 0.8756, 0.0578, 0.5666], ["O", 0.265, 0.4641, 0.6924], ["O", 0.9129, 0.013, 0.6428], ["O", 0.4737, 0.0808, 0.8219], ["O", 0.7476, 0.1078, 0.9642], ["O", 0.8183, 0.3148, 0.8928], ["Al", 0.6314, 0.5816, 0.9229], ["O", 0.5375, 0.2225, 0.9467], ["O", 0.6481, 0.5623, 0.6623], ["O", 0.85, 0.8855, 0.9837], ["Al", 0.6246, 0.7158, 0.8402], ["Al", 0.8471, 0.0249, 0.787], ["O", 0.1523, 0.0929, 0.7793], ["O", 0.6992, 0.4759, 0.7508], ["O", 0.3155, 0.277, 0.8187], ["Al", 0.0524, 0.1881, 0.7441], ["Ge", 0.6999, 0.673, 0.6317], ["O", 0.1943, 0.6628, 0.7248], ["O", 0.5928, 0.7809, 0.6168], ["O", 0.7459, 0.2744, 0.8049], ["Al", 0.29, 0.8001, 0.9201], ["O", 0.5159, 0.6679, 0.8089], ["O", 0.3272, 0.2224, 0.7044], ["Al", 0.1003, 0.0277, 0.906], ["O", 0.1036, 0.3118, 0.7157], ["Al", 0.153, 0.5575, 0.5559], ["O", 0.3, 0.9319, 0.7274], ["Al", 0.6791, 0.3236, 0.7605], ["Ge", 0.9995, 0.5462, 0.6442], ["Al", 0.7927, 0.0819, 0.6132], ["O", 0.5212, 0.2807, 0.767], ["O", 0.0088, 0.7496, 0.9482], ["O", 0.0898, 0.9003, 0.872], ["O", 0.201, 0.4035, 0.5451], ["O", 0.7343, 0.7117, 0.5066], ["Al", 0.1386, 0.4825, 0.7269], ["O", 0.9649, 0.8376, 0.7084], ["Ge", 0.1654, 0.965, 0.7472], ["Al", 0.8874, 0.9563, 0.5231], ["O", 0.9817, 0.5302, 0.902], ["Al", 0.0506, 0.7173, 0.7335], ["O", 0.488, 0.7406, 0.5113], ["O", 0.786, 0.6506, 0.586], ["O", 0.2652, 0.8107, 0.4926], ["Al", 0.3214, 0.6178, 0.6964], ["O", 0.7552, 0.9574, 0.7064], ["O", 0.6606, 0.0113, 0.6301], ["O", 0.6239, 0.6291, 0.9786], ["Al", 0.4774, 0.3358, 0.9093], ["O", 0.5616, 0.9622, 0.9324], ["O", 0.4062, 0.7671, 0.9567], ["O", 0.3347, 0.2973, 0.9056], ["O", 0.6059, 0.5373, 0.4752], ["Al", 0.2936, 0.9855, 0.5939], ["O", 0.1509, 0.1484, 0.8714], ["O", 0.7157, 0.1289, 0.886], ["O", 0.369, 0.4625, 0.4766], ["Al", 0.6555, 0.289, 0.6588], ["Al", 0.0396, 0.4164, 0.8144], ["O", 0.7706, 0.7701, 0.6676], ["O", 0.3782, 0.855, 0.8799], ["Al", 0.7985, 0.5831, 0.7784], ["O", 0.2122, 0.9394, 0.9411], ["O", 0.1789, 0.2736, 0.6289], ["Al", 0.8677, 0.4355, 0.9245], ["Ge", 0.4742, 0.2352, 0.7096], ["O", 0.9629, 0.3195, 0.5695], ["O", 0.9565, 0.029, 0.8256], ["Al", 0.457, 0.1504, 0.5305], ["Al", 0.1379, 0.5254, 0.9031], ["O", 0.1278, 0.1478, 0.4564], ["Al", 0.2239, 0.312, 0.6788], ["O", 0.9023, 0.4946, 0.8176]]}, "definitions": "The barrier for holes is the channel's valence edge less the insulator's, and that for electrons is the insulator's conduction edge less the channel's. By our own rule, the glass's valence edge passes over one filled level for every 20 anions, which in oxides usually puts it 0.2 to 0.7 eV under the highest, and with nitrogen can put it further. Its conduction edge passes over up to as many empty levels that are spread over fewer than ten atoms.", "notes_on_the_results": {"why_null": "Most of this design's stacks have no gap, so charge can cross their interfaces and pin the line-up. The mean barriers are left null, as are those of each stack with no gap."}, "run_times": ["r²SCAN and HSE06 on the channel's crystal in our DFT code (8 atoms): 44 s on 16 vCPUs (Intel Xeon).", "melt, quench and vibrations of the glass with PET-MAD, 6 runs (117 atoms): 2,836 to 7,201 s each on 4 vCPUs (AMD EPYC).", "r²SCAN relaxation of the glass in our DFT code, 6 runs (117 atoms): 116 to 403 s each on 16 vCPUs (AMD EPYC, Intel Xeon).", "levels of the glass in our DFT code, once with HSE06 and twice with dielectric-dependent PBE0, 6 runs (117 atoms): 180 to 620 s each on 16 vCPUs (AMD EPYC, Intel Xeon).", "melt and quench of the insulator on the channel with PET-MAD, 10 runs (247 atoms): 576 to 3,037 s each on 16 vCPUs (AMD EPYC, Intel Xeon).", "r²SCAN relaxation of the stack in our DFT code, 10 runs (247 atoms): 176 to 418 s each on 16 vCPUs (AMD EPYC, Intel Xeon)."]}